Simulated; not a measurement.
{"formula": "C10H12N6O2", "space_group": "P2_1/c", "property": "relaxed structure and formation energy", "method": {"name": "r²SCAN+rVV10", "program": "dft", "known_error": "On molecular and organic crystals with hydrogen in our tests, none with a Hubbard U, it put 14 formation energies 0.1 eV per atom below their measured enthalpies, and made volumes 5% too small, on average. Its competing phases and elements may have used any of our builds. Put on one zero, their energies agreed within 0.13 meV per atom in nine of ten, but about one magnetic run in fifty ended in another state."}, "notes": ["DFT took every step of the relaxation. No distortion of lower symmetry was looked for, except any that an order of spins or orbitals brings, so the crystal may be unstable against one.", "The hull is built from a list of measured and predicted phases of these elements, in the same method. Most of those were relaxed by a learned potential and then loosely by DFT, which in a few left the potential's cell as it was.", "The formation energy leaves out zero-point energy, which matters with so much hydrogen.", "The cohesive energy is relative to free atoms, and not to free molecules.", "An organic compound can lie far above the hull and still keep, since its bonds change only over high barriers.", "The groups are judged by their atoms' distances, and leave out bonds to metals.", "A label such as C1 counts that element's sites, in the structure's order.", "The formation energy is relative to graphite, H₂ molecules, O₂ molecules and N₂ molecules.", "Our list of phases has no other structure of this formula, so none was compared.", "In a crystal of molecules, the gap in r²SCAN+rVV10 was typically 35 to 45% narrower than by G₀W₀ in our tests."], "caution": "Some of these results are doubtful; see the notes after them.", "structure": {"cell": {"a": 3.45, "b": 15.65, "c": 10.023, "beta": 100.73}, "sites": [["C", "4e", 0.0575, 0.1532, 0.2216], ["C", "4e", 0.3056, 0.2306, 0.3955], ["C", "4e", 0.3903, 0.0733, 0.4273], ["C", "4e", 0.3839, 0.0718, 0.5656], ["C", "4e", 0.5067, 0.0023, 0.3616], ["H", "4e", -0.1427, 0.0484, 0.9342], ["H", "4e", 0.0241, 0.5977, 0.3416], ["H", "4e", 0.0917, 0.111, 0.8586], ["H", "4e", 0.2849, 0.1268, 0.6157], ["H", "4e", 0.5227, 0.0047, 0.2549], ["H", "4e", 0.4657, 0.2486, 0.4949], ["O", "4e", 0.1134, 0.057, 0.9104], ["N", "4e", 0.0261, 0.7328, 0.3114], ["N", "4e", 0.134, 0.2181, 0.7994], ["N", "4e", 0.2654, 0.1481, 0.3516]], "relaxed_in": "r²SCAN+rVV10", "before_relaxation": {"source": "a measured one from the Crystallography Open Database", "space_group": "P2_1/c", "cell": {"a": 3.709, "b": 15.68, "c": 9.693, "beta": 102.41}, "sites": [["C", "4e", 0.013, 0.1688, 0.2441], ["C", "4e", 0.3008, 0.2344, 0.429], ["C", "4e", 0.3696, 0.076, 0.4383], ["C", "4e", 0.427, 0.0674, 0.5842], ["C", "4e", 0.4415, 0.0091, 0.354], ["H", "4e", 0.05, 0.066, 0.998], ["H", "4e", 0.0805, 0.6249, 0.3215], ["H", "4e", 0.22, 0.089, 0.91], ["H", "4e", 0.3765, 0.1136, 0.6407], ["H", "4e", 0.4005, 0.0159, 0.2545], ["H", "4e", 0.4496, 0.2463, 0.5195], ["O", "4e", 0.2399, 0.0457, 0.9689], ["N", "4e", 0.0545, 0.7499, 0.2778], ["N", "4e", 0.1322, 0.2077, 0.8416], ["N", "4e", 0.236, 0.1552, 0.3739]]}}, "values": {"formation_energy_eV_per_atom": -0.141, "energy_above_hull_meV_per_atom": 233, "cohesive_energy_eV_per_atom": 4.79, "band_gap_eV": 3.59, "gap_is_direct": false, "least_direct_gap_eV": 3.99, "density_g_per_cm3": 1.55, "volume_Å3_per_atom": 8.86, "magnetic_order": "none", "covalent_groups_of_non_metals_per_formula_unit": {"C10H8N6": 1, "H2O": 2}, "dimensions_of_bonding": 0, "is_polar": false, "nearest_neighbours_Å": {"H–O": 0.97, "C–H": 1.08, "C–N": 1.31, "C–C": 1.38}, "neighbours": {"C1 and C2": "1 H at 1.08 Å and 2 N at 1.31 to 1.37 Å (N–C–N 110°)", "C3": "2 C at 1.39 Å and 1 N at 1.42 Å", "C4 and C5": "1 H at 1.08 Å and 2 C at 1.38 to 1.39 Å (C–C–C 119 to 120°)", "H1": "1 O at 0.97 Å, facing 1 O at 2.26 Å (O–H···O 110°)", "H2, H4, H5 and H6": "1 C at 1.08 Å", "H3": "1 O at 0.99 Å, facing 1 N at 1.79 Å (O–H···N 166°)", "O": "2 H at 0.97 and 0.99 Å (105° apart)", "N1 and N2": "1 C at 1.31 Å and 1 N at 1.38 Å (C–N–N 107 to 108°)", "N3": "3 C (1 at 1.36, 1 at 1.37 and 1 at 1.42 Å)"}, "lowest_mixture_of_other_formulas": [{"formula": "NH4CH2O2N", "space_group": "Ibam", "share_of_atoms": 0.367, "formation_energy_eV_per_atom": -0.731, "structure_is_from": "the Materials Project"}, {"formula": "C3H6N6", "space_group": "P2_1/c", "share_of_atoms": 0.25, "formation_energy_eV_per_atom": -0.23}, {"formula": "C", "share_of_atoms": 0.25}, {"formula": "NH3", "space_group": "P2_13", "share_of_atoms": 0.133, "formation_energy_eV_per_atom": -0.365, "structure_is_from": "the Materials Project"}], "energy_above_that_mixture_meV_per_atom": 233}, "measured": ["Measured at 173 K: a = 3.709 Å, b = 15.680 Å, c = 9.693 Å and β = 102.41° (Wang et al., Acta Crystallographica E, 2012; COD 2235961). The relaxed volume is 3.4% smaller. In the measured cell, the relaxed fractional coordinates put the farthest atom 0.88 Å from its measured place."], "notes_on_the_results": {"notes": ["The crystal's relaxation moved far from the starting structure.", "Its cell's a ends 7% shorter than in the measured structure from which it began. The calculation leaves out thermal and zero-point expansion.", "The strongest bonds, judged by their lengths, form separate C₁₀H₈N₆ and H₂O groups, and the shortest contact between those is H–N at 1.79 Å. Between atoms other than H it is O–O at 2.75 Å.", "Started from a learned potential's guess instead, DFT ends with 52 of the 60 atoms over 0.15 Å from the places that are given, by up to 0.61 Å for H, in a cell that is strained by up to 8%. That is 9 meV higher for all 60 atoms together, though on another k-mesh.", "No moments survive from a start with parallel spins.", "The band gap is indirect, from Γ to the zone-boundary point k = (0.5, 0, −0.5). The least direct gap lies at Γ. Here k is in the reciprocal axes of the conventional cell."]}, "run_times": {"relaxation_and_ground_state": ["The learned potential PET-MAD, first guess at the structure, which DFT may not use (60 atoms): 37 s on 4 vCPUs (Intel Xeon).", "r²SCAN+rVV10 single point, 2 runs (60 atoms, 20 k-points, spin-polarised): 10 to 13 s each on 16 vCPUs (AMD EPYC).", "r²SCAN+rVV10 relaxation, 6 runs (60 atoms): from 7 s (12 k-points, 2 steps) to 34 s (20 k-points, 16 steps) on 16 vCPUs (AMD EPYC), summing to 1.9 min.", "r²SCAN+rVV10 single point with band energies, 2 runs (60 atoms, 20 k-points): 11 s (bands at 10 k-points) and 26 s (bands at 40 k-points) on 16 vCPUs.", "Together these used 49 vCPU-minutes."]}}